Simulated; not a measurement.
{"material": "amorphous SiO₂/largely crystalline HfO₂ with an oxide layer of 75% B and 25% Ag", "family": "dipole layers between amorphous silica and largely crystalline hafnia", "design": {"dopant": "Ag", "codopant": "B", "share": 75}, "added_cations_1e14_per_cm2": {"Ag": 1.81, "B": 5.44}, "method": "Learned potentials made this structure. NEP89 quenched the two films, and PET-MAD relaxed them, and then, with every mass set to 25 u, melted the middle of the stack at 5000 K, held it at 3200 K for 4.5 ps, cooled it to 1400 K in 9 ps and then to 100 K, and relaxed it. r²SCAN at 500 eV (PAW, Γ point, dipole correction) then relaxed it for up to 12 steps, towards 0.12 eV/Å. Atoms tagged 0 stayed where the potentials put them, and those tagged 2 moved as one body. The undoped stacks' and crystalline oxides' values were calculated beforehand in the DFT code, with the same PAW files. A threshold shift is the vacuum step of a blank, which is the same stack with a layer of HfO₂, less this stack's.", "check_against_measurements": "This method missed its check: for six elements, differences between mean shifts were 0.32 V off, where 0.25 was allowed and predicting no change gives 0.44. That supports a large change's direction, and not its size. The other quantities are unchecked. No measured shift was compared for Ag. No measured shift was compared for B.", "limits": "There is no silicon channel, gate metal or fixed charge, and the layer was put at the interface by hand. The potentials have no explicit long-range electrostatics. PET-MAD's energies favour large dipoles more than r²SCAN's do, so it probably exaggerates differences between layers. The slab's free faces can set its gap. The melt's height is fixed by an assumed volume for each oxide, which the added thickness mostly repeats.", "note": "This is one small glass. Its step scatters from glass to glass by 0.6 to 1.2 V, depending on the layer, so only the mean of many is a prediction. A state's shares are as the DFT code divides it among the atoms, and another division would give other shares.", "zero_of_the_shifts": "The blank only adds HfO₂ to HfO₂, which should shift nothing, yet its vacuum step lies 0.26 ± 0.05 V from that of the stack with no layer, for an unknown cause. So the zero of these shifts is unsure by about that much, and those from the blank were mostly more negative than the measured ones.", "threshold_shift_of_all_cells_V": {"mean": -0.613, "standard_error": 0.095, "cells": 127, "mean_from_the_stack_with_no_layer": -0.352}, "r2SCAN": {"vacuum_step_hafnia_less_silica_eV": -1.005, "slab_gap_eV": 3.036, "highest_filled_state_shares": {"Si": 0.0, "O": 0.43, "Hf": 0.02, "B": 0.02, "Ag": 0.53}, "lowest_empty_state_shares": {"Si": 0.01, "O": 0.33, "Hf": 0.06, "B": 0.02, "Ag": 0.57}, "threshold_shift_V": -0.778, "largest_force_left_eV_per_angstrom": 0.075, "dopants": {"Ag": {"effective_coordination_number": 2.83, "oxygen_bond_angstrom": 2.292, "share_of_its_oxygens_on_Si": 0.2, "share_of_its_oxygens_on_Hf": 0.6}, "B": {"effective_coordination_number": 2.65, "oxygen_bond_angstrom": 1.331, "share_of_its_oxygens_on_Si": 0.4, "share_of_its_oxygens_on_Hf": 0.47}}, "Si_O_Si_bridges": 45, "oxygens_on_one_Si": 6, "O_O_bonds": 0}, "structure_from_the_learned_potentials": {"cell_angstrom": [10.5, 10.5, 29.0], "elements": "Si Si Si O O Si O Si O O O O O Si O Si O Si O O O Si O O Si O O O O O Si Si Si O Si Si O Si O O O O Si O Si O O O O O Si Si O O O Si Si O O O Si O O Si O O O O O O O O O O Hf O Hf Hf Hf O O Hf O O O O O O Hf Hf O Hf Hf O O Hf Hf O O Hf Hf Hf O O O Hf O Hf O Hf Hf O O O O O Hf O O Hf O O O O O O O O O O Hf O O O O O Hf O O Hf O O O Hf B B O O O B O Ag Ag O O B O O O O B B", "tags": "011111111000010101011101111100100011001111100111110000000001000010010111211122221121122112212122121221212111221211121122111121211211222121222221111111111111111111", "positions_angstrom": [[6.223, 4.49, 6.683], [6.248, 4.295, 9.78], [8.521, 2.487, 10.579], [4.176, 2.999, 12.662], [9.04, 7.395, 13.142], [1.496, 5.674, 10.669], [1.088, 4.942, 9.302], [0.002, 7.243, 12.476], [0.127, 5.947, 11.511], [4.187, 0.811, 6.033], [7.568, 8.087, 6.135], [6.368, 3.982, 8.211], [7.666, 4.291, 5.935], [4.946, 7.129, 12.496], [9.73, 7.758, 7.616], [4.744, 1.63, 13.274], [4.166, 2.169, 8.227], [7.472, 0.567, 12.276], [9.373, 4.705, 7.87], [8.69, 1.592, 11.929], [7.62, 4.778, 15.99], [2.392, 7.854, 14.157], [4.89, 8.663, 6.488], [1.128, 7.011, 13.612], [7.716, 8.17, 12.635], [6.833, 5.763, 10.035], [7.655, 7.971, 11.021], [6.918, 0.036, 10.852], [3.679, 10.112, 8.326], [10.27, 10.38, 7.343], [7.508, 0.185, 9.346], [9.988, 9.17, 8.357], [6.169, 7.696, 6.944], [6.127, 0.39, 8.508], [6.495, 7.326, 10.085], [4.051, 4.348, 11.786], [9.416, 6.224, 5.586], [9.2, 7.764, 6.081], [9.768, 3.437, 10.278], [2.511, 4.761, 11.541], [3.632, 7.806, 13.114], [0.354, 8.554, 11.545], [1.572, 8.639, 10.446], [8.571, 9.499, 9.034], [10.389, 3.931, 8.882], [5.108, 7.567, 10.92], [8.397, 1.533, 9.271], [7.132, 3.296, 10.695], [2.182, 7.129, 10.353], [7.894, 9.735, 13.087], [9.216, 4.729, 6.24], [3.746, 9.859, 6.706], [6.428, 7.874, 8.567], [5.076, 3.48, 6.078], [2.205, 9.547, 6.166], [0.645, 10.102, 6.01], [0.906, 2.618, 6.341], [0.977, 9.071, 8.977], [0.717, 1.18, 5.538], [4.734, 4.171, 10.326], [3.995, 2.358, 6.607], [5.842, 6.102, 6.645], [2.51, 2.918, 6.215], [4.596, 0.791, 8.989], [4.284, 0.894, 10.547], [0.59, 2.769, 7.961], [10.373, 3.712, 5.664], [3.869, 0.354, 12.736], [10.183, 8.895, 5.315], [6.324, 7.592, 13.253], [6.336, 1.421, 13.032], [4.824, 5.519, 12.599], [9.75, 4.72, 21.863], [6.377, 0.878, 18.047], [8.003, 4.783, 18.278], [3.928, 6.814, 17.637], [1.002, 0.585, 22.156], [6.25, 8.494, 23.253], [2.746, 3.247, 23.255], [6.25, 9.967, 21.864], [4.564, 0.848, 19.984], [9.731, 2.295, 19.54], [6.25, 1.995, 21.67], [0.865, 0.887, 19.982], [4.532, 8.568, 19.796], [4.498, 1.95, 23.628], [1.0, 1.955, 23.628], [2.674, 1.204, 18.091], [6.248, 2.23, 19.564], [9.75, 3.249, 23.255], [2.752, 9.97, 21.869], [9.639, 7.349, 19.587], [6.247, 3.246, 23.255], [9.577, 6.138, 18.009], [1.0, 7.203, 23.629], [9.753, 8.498, 23.257], [4.537, 10.092, 18.361], [2.75, 1.998, 21.67], [6.32, 8.942, 18.053], [4.5, 0.584, 22.155], [4.498, 5.832, 22.148], [8.021, 10.042, 18.544], [6.253, 7.244, 21.666], [4.478, 6.025, 19.974], [7.996, 1.951, 23.626], [1.015, 10.398, 18.15], [6.405, 6.09, 18.111], [2.723, 2.503, 19.553], [8.001, 7.201, 23.622], [0.999, 5.837, 22.152], [6.239, 7.483, 19.534], [0.996, 4.398, 23.682], [8.001, 3.368, 19.804], [0.916, 3.494, 19.684], [0.935, 4.676, 15.979], [4.499, 4.392, 23.676], [0.808, 4.908, 18.067], [1.011, 6.324, 19.948], [9.756, 2.0, 21.672], [2.751, 8.496, 23.255], [2.502, 0.957, 15.146], [4.556, 3.389, 19.706], [1.678, 6.785, 17.57], [8.01, 0.822, 20.066], [7.998, 4.393, 23.678], [8.031, 6.036, 20.033], [9.752, 9.97, 21.868], [7.96, 8.565, 19.92], [9.687, 3.611, 17.882], [6.249, 4.717, 21.863], [2.882, 7.331, 19.447], [9.52, 0.951, 17.952], [4.502, 7.199, 23.622], [2.749, 7.247, 21.668], [9.761, 7.249, 21.669], [2.762, 4.198, 18.125], [7.999, 5.832, 22.151], [9.991, 9.021, 18.538], [2.747, 4.72, 21.867], [8.0, 0.582, 22.155], [4.502, 9.64, 23.68], [7.999, 9.642, 23.681], [1.002, 9.646, 23.685], [4.705, 4.847, 18.177], [3.57, 0.106, 11.425], [2.816, 6.934, 16.832], [4.215, 10.295, 16.37], [10.142, 3.19, 14.404], [6.308, 3.54, 17.95], [1.683, 10.349, 15.206], [4.707, 1.619, 14.909], [9.579, 1.742, 15.917], [6.7, 2.069, 16.046], [0.733, 10.268, 16.153], [5.091, 4.861, 15.969], [6.356, 4.87, 15.904], [2.65, 9.703, 11.005], [1.889, 9.366, 14.287], [2.928, 7.236, 15.532], [2.497, 9.131, 18.588], [0.287, 3.955, 15.161], [3.792, 0.76, 15.547]]}, "structure_after_r2SCAN": {"cell_angstrom": [10.5, 10.5, 29.0], "elements": "Si Si Si O O Si O Si O O O O O Si O Si O Si O O O Si O O Si O O O O O Si Si Si O Si Si O Si O O O O Si O Si O O O O O Si Si O O O Si Si O O O Si O O Si O O O O O O O O O O Hf O Hf Hf Hf O O Hf O O O O O O Hf Hf O Hf Hf O O Hf Hf O O Hf Hf Hf O O O Hf O Hf O Hf Hf O O O O O Hf O O Hf O O O O O O O O O O Hf O O O O O Hf O O Hf O O O Hf B B O O O B O Ag Ag O O B O O O O B B", "tags": "011111111000010101011101111100100011001111100111110000000001000010010111211122221121122112212122121221212111221211121122111121211211222121222221111111111111111111", "positions_angstrom": [[6.223, 4.49, 6.683], [6.238, 4.315, 9.779], [8.506, 2.495, 10.578], [4.203, 3.041, 12.678], [9.066, 7.42, 13.161], [1.492, 5.682, 10.683], [1.076, 4.951, 9.315], [0.028, 7.279, 12.492], [0.14, 5.967, 11.544], [4.187, 0.811, 6.033], [7.568, 8.087, 6.135], [6.368, 3.982, 8.211], [7.666, 4.291, 5.935], [4.941, 7.182, 12.553], [9.73, 7.758, 7.616], [4.719, 1.649, 13.286], [4.166, 2.169, 8.227], [7.455, 0.568, 12.272], [9.373, 4.705, 7.87], [8.668, 1.601, 11.928], [7.444, 4.989, 16.2], [2.392, 7.924, 14.267], [4.89, 8.663, 6.488], [1.172, 7.094, 13.611], [7.734, 8.173, 12.645], [6.816, 5.782, 10.039], [7.668, 7.967, 11.03], [6.919, 0.028, 10.845], [3.679, 10.112, 8.326], [10.27, 10.38, 7.343], [7.509, 0.186, 9.343], [9.988, 9.17, 8.357], [6.169, 7.696, 6.944], [6.127, 0.39, 8.508], [6.485, 7.346, 10.102], [4.048, 4.384, 11.8], [9.416, 6.224, 5.586], [9.2, 7.764, 6.081], [9.761, 3.435, 10.273], [2.501, 4.758, 11.547], [3.678, 7.89, 13.258], [0.346, 8.576, 11.535], [1.572, 8.648, 10.447], [8.571, 9.499, 9.034], [10.389, 3.931, 8.882], [5.114, 7.615, 10.969], [8.392, 1.537, 9.272], [7.121, 3.307, 10.68], [2.183, 7.136, 10.364], [7.889, 9.743, 13.084], [9.216, 4.729, 6.24], [3.746, 9.859, 6.706], [6.428, 7.874, 8.567], [5.076, 3.48, 6.078], [2.205, 9.547, 6.166], [0.645, 10.102, 6.01], [0.906, 2.618, 6.341], [0.977, 9.071, 8.977], [0.717, 1.18, 5.538], [4.727, 4.21, 10.337], [3.995, 2.358, 6.607], [5.842, 6.102, 6.645], [2.51, 2.918, 6.215], [4.596, 0.791, 8.989], [4.285, 0.891, 10.547], [0.59, 2.769, 7.961], [10.373, 3.712, 5.664], [3.798, 0.409, 12.742], [10.183, 8.895, 5.315], [6.352, 7.588, 13.279], [6.294, 1.391, 13.016], [4.778, 5.573, 12.623], [9.558, 4.916, 22.053], [6.181, 1.042, 18.267], [7.82, 4.958, 18.472], [3.745, 6.972, 17.82], [0.809, 0.781, 22.346], [6.058, 8.69, 23.443], [2.554, 3.443, 23.445], [6.058, 10.163, 22.054], [4.358, 1.035, 20.173], [9.546, 2.464, 19.725], [6.057, 2.191, 21.86], [0.683, 1.063, 20.145], [4.332, 8.751, 19.968], [4.306, 2.146, 23.818], [0.807, 2.151, 23.818], [2.505, 1.365, 18.267], [6.058, 2.408, 19.763], [9.557, 3.445, 23.445], [2.559, 10.166, 22.059], [9.46, 7.52, 19.776], [6.054, 3.442, 23.445], [9.402, 6.294, 18.21], [0.808, 7.399, 23.819], [9.56, 8.694, 23.447], [4.348, 10.273, 18.55], [2.558, 2.194, 21.86], [6.138, 9.11, 18.252], [4.307, 0.78, 22.345], [4.305, 6.028, 22.338], [7.839, 10.205, 18.74], [6.06, 7.44, 21.856], [4.282, 6.209, 20.159], [7.803, 2.147, 23.816], [0.841, 10.564, 18.299], [6.209, 6.253, 18.319], [2.537, 2.668, 19.734], [7.808, 7.397, 23.812], [0.807, 6.033, 22.342], [6.048, 7.663, 19.724], [0.803, 4.594, 23.872], [7.815, 3.547, 19.994], [0.724, 3.669, 19.861], [0.707, 4.76, 16.143], [4.306, 4.588, 23.866], [0.62, 5.057, 18.224], [0.83, 6.516, 20.124], [9.563, 2.196, 21.862], [2.558, 8.692, 23.445], [2.438, 1.056, 15.217], [4.369, 3.571, 19.905], [1.498, 6.904, 17.678], [7.837, 1.003, 20.249], [7.806, 4.589, 23.868], [7.843, 6.224, 20.22], [9.56, 10.166, 22.058], [7.78, 8.742, 20.107], [9.49, 3.759, 18.06], [6.056, 4.913, 22.053], [2.691, 7.504, 19.623], [9.346, 1.104, 18.118], [4.309, 7.395, 23.812], [2.556, 7.443, 21.858], [9.568, 7.445, 21.859], [2.576, 4.35, 18.302], [7.806, 6.028, 22.341], [9.827, 9.189, 18.736], [2.554, 4.916, 22.056], [7.807, 0.778, 22.345], [4.31, 9.836, 23.87], [7.806, 9.838, 23.871], [0.81, 9.842, 23.875], [4.514, 5.009, 18.372], [3.547, 0.13, 11.428], [2.656, 7.043, 16.973], [4.113, 10.478, 16.544], [9.894, 3.298, 14.56], [6.12, 3.699, 18.137], [1.618, 10.451, 15.346], [4.675, 1.639, 14.921], [9.349, 1.877, 16.094], [6.484, 2.219, 16.262], [0.651, 10.439, 16.285], [4.916, 5.003, 16.163], [6.18, 5.04, 16.095], [2.652, 9.704, 11.009], [1.85, 9.414, 14.486], [2.823, 7.257, 15.654], [2.294, 9.279, 18.736], [0.042, 4.051, 15.33], [3.726, 0.863, 15.621]]}, "run_times": ["melt and quench of 2 cells with the learned potential PET-MAD, 64 runs (162 atoms): 2,825 to 5,617 s each on 4 vCPUs (AMD EPYC, Intel Xeon).", "r²SCAN relaxation, 127 runs (162 atoms): 125 to 1,172 s each on 16 vCPUs (AMD EPYC, Intel Xeon).", "HSE06 single point, 4 runs (162 atoms): 470 to 717 s each on 16 vCPUs (AMD EPYC, Intel Xeon)."]}